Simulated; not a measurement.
{"formula": "La2S3", "space_group": "C2/m", "property": "spin–orbit splittings at the band edges", "method": {"name": "r²SCAN with spin–orbit coupling", "program": "dft", "known_error": "In our tests on 11 semiconductors with no atom heavier than tellurium, r²SCAN's split-off energies were typically 5% under the measured ones (in Carrier and Wei, arXiv:cond-mat/0403409), while its gaps are usually too narrow, and its spin splittings have had only one test against measurement (Sakano et al., arXiv:1205.3005)."}, "notes": ["The bands, and so the gap, were made self-consistent with spin–orbit coupling, with no atom moved.", "The crystal has an inversion, which with time reversal keeps every level twofold, so no band's spins are split.", "Coordinates of k are in the reciprocal axes of the conventional cell.", "The remaining notes are on the crystal's structure and ground state.", "The gap in r²SCAN+rVV10 is typically 20 to 30% too narrow, by our tests."], "structure": {"cell": {"a": 7.351, "b": 12.686, "c": 7.096, "beta": 109.52}, "sites": [["La", "2a", 0, 0, 0], ["La", "2d", 0, 0.5, 0.5], ["La", "4g", 0, 0.3284, 0], ["S", "4i", 0.278, 0, 0.7696], ["S", "8j", 0.2482, 0.3424, 0.7669]], "relaxed_in": "r²SCAN+rVV10", "starting_structure": "a calculated one from the Alexandria database"}, "values": {"r²SCAN_gap_without_the_coupling_eV": 2.45, "r²SCAN_gap_with_the_coupling_eV": 2.44, "valence_top_at": "zone-boundary point k = (0, 1, 0)", "conduction_bottom_at": "zone-boundary point k = (0, 1, 0)", "valence_spin_splitting_meV": 0, "valence_spin_splitting_coefficient_α_eV_Å": 0, "conduction_spin_splitting_meV": 0, "conduction_spin_splitting_coefficient_α_eV_Å": 0}, "measured": ["Measured on La2S3 (phase not stated): band gap 2.7 eV.", "Measured on La2S3 (phase not stated): band gap 2.8 eV."], "ground_state": {"method": "r²SCAN+rVV10", "program": "dft", "energy_above_hull_meV_per_atom": 164, "magnetic_order": "none"}, "notes_on_the_results": {"notes": ["Without the coupling, neither edge is a threefold level that lies clear of the other bands, so no split-off energy is given.", "The remaining notes are on the crystal's structure and ground state.", "The crystal lies 164 meV per atom above another structure of this formula, a measured one (COD 1527122) in space group Pnma."]}, "run_times": {"this_property": ["r²SCAN single point, 2 runs (10 atoms): 4 s (36 k-points) and 9 s (150 k-points) on 4 vCPUs (AMD EPYC).", "r²SCAN single point with band energies (10 atoms, 36 k-points, bands at 84 k-points): 15 s on 16 vCPUs (Intel Xeon).", "r²SCAN single point with band energies (10 atoms, 36 k-points, bands at 27 k-points): 7 s on 4 vCPUs (AMD EPYC).", "r²SCAN+SOC single point with band energies (10 atoms, 36 k-points, with a search for the band edges over many further k-points): 18 s on 16 vCPUs (Intel Xeon).", "Together these used 10 vCPU-minutes."]}}